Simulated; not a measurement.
{"material": "amorphous SiO₂/largely crystalline HfO₂ with an oxide layer of 75% Ca and 25% Li", "family": "dipole layers between amorphous silica and largely crystalline hafnia", "design": {"dopant": "Ca", "codopant": "Li", "share": 25}, "added_cations_1e14_per_cm2": {"Ca": 5.44, "Li": 1.81}, "method": "Learned potentials made this structure. NEP89 quenched the two films, and PET-MAD relaxed them, and then, with every mass set to 25 u, melted the middle of the stack at 5000 K, held it at 3200 K for 4.5 ps, cooled it to 1400 K in 9 ps and then to 100 K, and relaxed it. r²SCAN at 500 eV (PAW, Γ point, dipole correction) then relaxed it for up to 12 steps, towards 0.12 eV/Å. Atoms tagged 0 stayed where the potentials put them, and those tagged 2 moved as one body. The undoped stacks' and crystalline oxides' values were calculated beforehand in the DFT code, with the same PAW files. A threshold shift is the vacuum step of a blank, which is the same stack with a layer of HfO₂, less this stack's.", "check_against_measurements": "This method missed its check: for six elements, differences between mean shifts were 0.32 V off, where 0.25 was allowed and predicting no change gives 0.44. That supports a large change's direction, and not its size. The other quantities are unchecked. No measured shift was compared for Ca. No measured shift was compared for Li.", "limits": "There is no silicon channel, gate metal or fixed charge, and the layer was put at the interface by hand. The potentials have no explicit long-range electrostatics. PET-MAD's energies favour large dipoles more than r²SCAN's do, so it probably exaggerates differences between layers. The slab's free faces can set its gap. The melt's height is fixed by an assumed volume for each oxide, which the added thickness mostly repeats.", "note": "This is one small glass. Its step scatters from glass to glass by 0.6 to 1.2 V, depending on the layer, so only the mean of many is a prediction. A state's shares are as the DFT code divides it among the atoms, and another division would give other shares.", "zero_of_the_shifts": "The blank only adds HfO₂ to HfO₂, which should shift nothing, yet its vacuum step lies 0.26 ± 0.05 V from that of the stack with no layer, for an unknown cause. So the zero of these shifts is unsure by about that much, and those from the blank were mostly more negative than the measured ones.", "threshold_shift_of_all_cells_V": {"mean": -0.834, "standard_error": 0.082, "cells": 124, "mean_from_the_stack_with_no_layer": -0.563}, "r2SCAN": {"vacuum_step_hafnia_less_silica_eV": -0.93, "slab_gap_eV": 4.46, "highest_filled_state_shares": {"O": 0.94, "Si": 0.01, "Hf": 0.02, "Li": 0.0, "Ca": 0.03}, "lowest_empty_state_shares": {"O": 0.4, "Si": 0.0, "Hf": 0.6, "Li": 0.0, "Ca": 0.0}, "threshold_shift_V": -0.068, "largest_force_left_eV_per_angstrom": 0.085, "dopants": {"Ca": {"effective_coordination_number": 4.98, "oxygen_bond_angstrom": 2.326, "share_of_its_oxygens_on_Si": 0.79, "share_of_its_oxygens_on_Hf": 0.33}, "Li": {"effective_coordination_number": 3.07, "oxygen_bond_angstrom": 1.937, "share_of_its_oxygens_on_Si": 0.86, "share_of_its_oxygens_on_Hf": 0.14}}, "Si_O_Si_bridges": 40, "oxygens_on_one_Si": 16, "O_O_bonds": 0}, "structure_from_the_learned_potentials": {"cell_angstrom": [10.5, 10.5, 28.0], "elements": "O O Si Si Si Si O Si O O O Si O O O O O O O O Si Si Si Si O O O O O O O Si O O O O O O Si O Si O O O Si Si Si Si O O Si Si Si O O O Si O O O O O O Si Si Si O O O O O O Hf O O O Hf O Hf O O Hf Hf O Hf O O O O Hf O Hf Hf O O O O O O O O O O O O O O O O Hf O O Hf Hf O Hf O O O O Hf Hf Hf O Hf Hf Hf Hf O O O O O O Hf O O O O Hf Hf O O Hf O O O O Li Ca Ca Ca Ca Ca O Li Ca O O", "tags": "010000111110011101010010010000100010011011011011111011111011000100110000112111222221222122211122112221212111111212222112121212211211222112112121111111111111111", "positions_angstrom": [[1.488, 1.186, 6.924], [3.526, 1.437, 9.865], [5.208, 3.607, 6.268], [2.001, 6.512, 8.489], [0.108, 1.765, 7.618], [2.524, 10.424, 6.698], [10.179, 3.157, 11.663], [6.267, 9.956, 14.278], [4.726, 3.012, 11.514], [2.706, 1.87, 12.544], [6.037, 1.026, 14.492], [10.142, 4.735, 7.918], [2.964, 9.984, 8.216], [10.274, 9.294, 10.134], [4.566, 9.652, 10.308], [5.484, 9.515, 12.852], [0.076, 7.246, 5.124], [2.653, 0.272, 14.914], [6.92, 10.474, 6.136], [2.944, 9.162, 12.494], [5.449, 0.636, 6.47], [6.545, 5.991, 6.409], [4.425, 5.884, 11.494], [3.738, 6.014, 6.133], [5.057, 3.62, 7.884], [6.665, 3.93, 9.96], [7.717, 6.801, 5.653], [5.443, 2.107, 5.791], [2.614, 6.814, 5.3], [1.752, 9.341, 5.766], [1.798, 7.24, 9.932], [5.653, 4.68, 8.947], [9.348, 0.839, 7.109], [1.266, 7.563, 7.492], [3.174, 5.607, 12.386], [9.539, 5.99, 7.097], [3.376, 6.123, 7.718], [0.19, 7.411, 12.046], [8.901, 2.249, 12.221], [9.103, 8.836, 6.239], [2.067, 9.704, 13.795], [0.295, 1.869, 9.247], [10.342, 3.314, 7.138], [7.728, 9.368, 13.983], [6.185, 3.711, 11.494], [9.23, 7.217, 6.053], [3.189, 2.424, 11.139], [4.389, 9.029, 11.791], [4.531, 5.37, 9.935], [9.686, 4.188, 9.416], [0.352, 3.282, 10.192], [4.172, 0.146, 9.095], [0.296, 7.693, 10.482], [7.42, 3.071, 12.313], [9.514, 7.207, 9.503], [9.28, 2.038, 13.763], [7.946, 6.28, 15.815], [7.96, 9.428, 8.333], [1.967, 3.408, 10.5], [7.808, 8.65, 10.908], [6.523, 4.466, 5.842], [3.907, 4.44, 5.705], [3.986, 0.092, 5.95], [8.712, 8.69, 9.624], [1.427, 7.761, 5.876], [8.323, 10.082, 6.907], [4.834, 7.466, 11.557], [5.845, 5.208, 12.165], [5.176, 6.732, 5.942], [1.083, 5.178, 8.529], [6.45, 5.825, 8.06], [5.37, 0.556, 8.089], [7.533, 1.571, 18.7], [3.952, 5.343, 17.242], [7.542, 4.166, 21.054], [1.914, 8.429, 14.858], [5.541, 9.55, 17.445], [2.305, 6.005, 19.258], [7.543, 7.947, 22.432], [0.548, 6.7, 20.851], [4.043, 4.172, 21.063], [5.794, 5.282, 21.337], [4.041, 7.95, 22.438], [9.207, 8.006, 19.09], [5.793, 0.038, 21.345], [0.543, 4.171, 21.063], [9.293, 1.401, 22.825], [3.922, 0.244, 17.213], [2.292, 1.406, 22.833], [4.043, 2.702, 22.456], [5.793, 1.403, 22.823], [4.147, 6.701, 18.706], [7.548, 6.791, 18.735], [2.248, 0.288, 19.213], [2.293, 9.098, 22.869], [2.293, 3.85, 22.876], [5.603, 9.129, 15.516], [9.374, 0.177, 19.186], [9.289, 3.846, 22.874], [0.546, 9.425, 21.053], [4.035, 1.453, 20.87], [3.643, 8.28, 17.57], [2.291, 6.656, 22.816], [8.446, 7.599, 16.708], [7.541, 1.448, 20.868], [9.225, 5.428, 19.041], [3.979, 2.786, 16.97], [5.812, 5.485, 19.218], [0.689, 5.318, 17.322], [5.637, 4.06, 17.243], [0.445, 2.778, 16.903], [4.031, 6.701, 20.852], [0.458, 6.714, 18.734], [0.545, 7.948, 22.438], [5.795, 9.094, 22.864], [2.293, 0.044, 21.35], [7.543, 9.421, 21.046], [0.49, 0.135, 17.074], [7.146, 6.471, 14.47], [4.041, 9.425, 21.053], [2.258, 9.525, 16.678], [0.543, 2.701, 22.457], [3.925, 1.613, 18.721], [9.294, 6.651, 22.805], [0.6, 1.527, 18.679], [9.293, 5.282, 21.337], [2.292, 5.288, 21.342], [2.275, 4.011, 16.948], [5.727, 0.255, 19.192], [5.796, 3.848, 22.875], [5.767, 2.697, 18.792], [0.793, 8.238, 17.527], [5.791, 6.654, 22.803], [0.545, 1.453, 20.87], [7.543, 2.699, 22.453], [5.958, 7.988, 18.637], [9.341, 2.655, 18.965], [9.292, 9.091, 22.863], [2.219, 3.819, 15.021], [9.487, 4.035, 17.426], [9.294, 0.038, 21.346], [0.728, 10.349, 13.242], [7.541, 6.694, 20.849], [9.404, 9.358, 17.619], [8.857, 0.955, 11.325], [2.216, 2.837, 18.774], [7.561, 10.427, 17.353], [7.652, 2.98, 17.12], [10.481, 0.55, 10.514], [4.095, 2.231, 14.616], [9.314, 9.626, 12.552], [1.567, 6.367, 13.606], [7.493, 2.636, 14.879], [6.982, 7.564, 12.602], [9.033, 5.074, 15.688], [5.735, 5.304, 14.209], [0.988, 2.019, 14.119], [5.684, 3.854, 15.264], [6.984, 5.698, 17.051]]}, "structure_after_r2SCAN": {"cell_angstrom": [10.5, 10.5, 28.0], "elements": "O O Si Si Si Si O Si O O O Si O O O O O O O O Si Si Si Si O O O O O O O Si O O O O O O Si O Si O O O Si Si Si Si O O Si Si Si O O O Si O O O O O O Si Si Si O O O O O O Hf O O O Hf O Hf O O Hf Hf O Hf O O O O Hf O Hf Hf O O O O O O O O O O O O O O O O Hf O O Hf Hf O Hf O O O O Hf Hf Hf O Hf Hf Hf Hf O O O O O O Hf O O O O Hf Hf O O Hf O O O O Li Ca Ca Ca Ca Ca O Li Ca O O", "tags": "010000111110011101010010010000100010011011011011111011111011000100110000112111222221222122211122112221212111111212222112121212211211222112112121111111111111111", "positions_angstrom": [[1.488, 1.186, 6.924], [3.488, 1.428, 9.827], [5.208, 3.607, 6.268], [2.001, 6.512, 8.489], [0.108, 1.765, 7.618], [2.524, 10.424, 6.698], [10.144, 3.044, 11.66], [6.193, 9.697, 14.201], [4.689, 2.939, 11.473], [2.63, 1.8, 12.465], [5.92, 0.752, 14.47], [10.142, 4.735, 7.918], [2.964, 9.984, 8.216], [10.272, 9.215, 10.15], [4.587, 9.621, 10.249], [5.613, 9.406, 12.663], [0.076, 7.246, 5.124], [2.258, 0.127, 14.721], [6.92, 10.474, 6.136], [3.017, 9.101, 12.435], [5.449, 0.636, 6.47], [6.545, 5.991, 6.409], [4.403, 5.82, 11.451], [3.738, 6.014, 6.133], [5.057, 3.62, 7.884], [6.667, 3.887, 9.91], [7.717, 6.801, 5.653], [5.443, 2.107, 5.791], [2.614, 6.814, 5.3], [1.752, 9.341, 5.766], [1.781, 7.221, 9.933], [5.653, 4.68, 8.947], [9.348, 0.839, 7.109], [1.266, 7.563, 7.492], [3.24, 5.526, 12.451], [9.539, 5.99, 7.097], [3.376, 6.123, 7.718], [0.114, 7.158, 11.995], [8.807, 2.105, 11.999], [9.103, 8.836, 6.239], [1.87, 9.545, 13.533], [0.317, 1.828, 9.246], [10.342, 3.314, 7.138], [7.685, 9.113, 14.055], [6.138, 3.644, 11.418], [9.23, 7.217, 6.053], [3.142, 2.401, 11.094], [4.429, 8.944, 11.7], [4.47, 5.294, 9.9], [9.686, 4.167, 9.419], [0.324, 3.225, 10.179], [4.172, 0.146, 9.095], [0.244, 7.599, 10.477], [7.372, 2.963, 12.195], [9.461, 7.173, 9.464], [9.07, 1.602, 13.504], [7.646, 5.847, 15.504], [7.96, 9.428, 8.333], [1.932, 3.413, 10.499], [7.789, 8.634, 10.885], [6.523, 4.466, 5.842], [3.907, 4.44, 5.705], [3.986, 0.092, 5.95], [8.716, 8.684, 9.612], [1.427, 7.761, 5.876], [8.323, 10.082, 6.907], [4.827, 7.384, 11.428], [5.831, 5.136, 12.053], [5.176, 6.732, 5.942], [1.083, 5.178, 8.529], [6.45, 5.825, 8.06], [5.37, 0.556, 8.089], [7.169, 1.152, 18.335], [3.668, 5.08, 16.824], [7.164, 3.727, 20.668], [1.604, 8.267, 14.566], [5.155, 9.162, 17.134], [1.933, 5.511, 18.795], [7.165, 7.508, 22.047], [0.17, 6.261, 20.465], [3.665, 3.733, 20.677], [5.416, 4.843, 20.951], [3.663, 7.511, 22.053], [8.838, 7.653, 18.747], [5.415, -0.401, 20.96], [0.165, 3.732, 20.677], [8.915, 0.962, 22.44], [3.632, -0.048, 16.841], [1.914, 0.967, 22.447], [3.665, 2.263, 22.071], [5.415, 0.964, 22.437], [3.792, 6.346, 18.34], [7.225, 6.419, 18.396], [1.858, -0.148, 18.726], [1.915, 8.659, 22.484], [1.915, 3.411, 22.49], [5.321, 8.77, 15.213], [9.008, -0.206, 18.81], [8.911, 3.407, 22.489], [0.168, 8.986, 20.667], [3.657, 1.014, 20.484], [3.286, 7.98, 17.274], [1.913, 6.216, 22.43], [8.256, 7.106, 16.395], [7.163, 1.009, 20.482], [8.871, 5.041, 18.722], [3.584, 2.523, 16.68], [5.419, 5.069, 18.839], [0.217, 5.039, 16.916], [5.306, 3.704, 16.949], [0.115, 2.477, 16.583], [3.653, 6.262, 20.467], [0.074, 6.377, 18.368], [0.167, 7.509, 22.052], [5.417, 8.655, 22.479], [1.915, -0.395, 20.965], [7.165, 8.982, 20.661], [0.041, -0.179, 16.668], [6.741, 6.207, 14.283], [3.663, 8.986, 20.667], [1.889, 9.296, 16.457], [0.165, 2.262, 22.072], [3.559, 1.274, 18.364], [8.916, 6.212, 22.419], [0.212, 1.167, 18.301], [8.915, 4.843, 20.951], [1.914, 4.849, 20.956], [1.919, 3.816, 16.731], [5.365, -0.15, 18.844], [5.418, 3.409, 22.49], [5.404, 2.287, 18.455], [0.472, 7.941, 17.245], [5.413, 6.215, 22.418], [0.167, 1.014, 20.484], [7.165, 2.26, 22.068], [5.605, 7.56, 18.258], [8.975, 2.281, 18.619], [8.914, 8.652, 22.477], [1.831, 3.794, 14.8], [9.102, 3.673, 17.107], [8.916, -0.401, 20.96], [0.678, 10.224, 12.717], [7.163, 6.256, 20.463], [9.033, 8.989, 17.224], [8.793, 0.925, 10.97], [1.836, 2.462, 18.479], [7.189, 9.999, 17.03], [7.29, 2.582, 16.808], [10.764, 0.397, 10.693], [3.915, 1.88, 14.442], [9.06, 9.762, 12.505], [1.421, 6.038, 13.567], [7.29, 2.496, 14.56], [7.016, 7.343, 12.462], [8.624, 4.562, 15.249], [5.196, 5.154, 14.063], [0.78, 1.891, 13.929], [5.377, 3.568, 14.967], [6.755, 5.246, 16.775]]}, "run_times": ["melt and quench of 2 cells with the learned potential PET-MAD, 64 runs (159 atoms): 1,928 to 5,851 s each on 4 vCPUs (AMD EPYC, Intel Xeon).", "r²SCAN relaxation, 124 runs (159 atoms): 124 to 1,254 s each on 16 vCPUs (AMD EPYC, Intel Xeon).", "HSE06 single point, 4 runs (159 atoms): 362 to 1,818 s each on 16 vCPUs (AMD EPYC, Intel Xeon)."]}